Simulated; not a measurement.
{"formula": "LiAlB14", "space_group": "Imma", "property": "spin–orbit splittings at the band edges", "method": {"name": "r²SCAN with spin–orbit coupling", "program": "dft", "known_error": "In our tests on 11 semiconductors with no atom heavier than tellurium, r²SCAN's split-off energies were typically 5% under the measured ones (in Carrier and Wei, arXiv:cond-mat/0403409), while its gaps are usually too narrow, and its spin splittings have had only one test against measurement (Sakano et al., arXiv:1205.3005)."}, "notes": ["The bands, and so the gap, were made self-consistent with spin–orbit coupling, with no atom moved.", "The crystal has an inversion, which with time reversal keeps every level twofold, so no band's spins are split.", "Coordinates of k are in the reciprocal axes of the conventional cell.", "The remaining notes are on the crystal's structure and ground state.", "The gap in r²SCAN is typically 20 to 30% too narrow, by our tests."], "values": {"r²SCAN_gap_without_the_coupling_eV": 1.44, "r²SCAN_gap_with_the_coupling_eV": 1.44, "valence_top_at": "zone-boundary point k = (0, 1, 0)", "conduction_bottom_at": "near k = (0.27, 0, 0)", "valence_spin_splitting_meV": 0, "valence_spin_splitting_coefficient_α_eV_Å": 0, "conduction_spin_splitting_meV": 0, "conduction_spin_splitting_coefficient_α_eV_Å": 0}, "measured": ["Measured: band gap 1.82 eV (orthorhombic, single crystal, 300 K, indirect, optical absorption)."], "structure": {"cell": {"a": 5.84, "b": 10.319, "c": 8.12}, "sites": [["Li", "4e", 0, 0.25, 0.6493], ["Al", "4c", 0.25, 0.25, 0.25], ["B", "8h", 0, 0.0856, 0.1696], ["B", "8h", 0, 0.1498, 0.3802], ["B", "8h", 0, 0.1665, 0.9678], ["B", "16j", 0.1589, 0.0622, 0.8357], ["B", "16j", 0.2489, 0.0799, 0.0435]], "relaxed_in": "r²SCAN", "starting_structure": "a calculated one from the Materials Project"}, "ground_state": {"method": "r²SCAN", "program": "dft", "energy_above_hull_meV_per_atom": 0, "magnetic_order": "none"}, "notes_on_the_results": {"notes": ["Without the coupling, neither edge is a threefold level that lies clear of the other bands, so no split-off energy is given."]}, "run_times": {"this_property": ["r²SCAN+SOC single point with band energies (32 atoms, 45 k-points, with a search for the band edges over many further k-points): 12 s on 16 vCPUs (AMD EPYC)."]}}